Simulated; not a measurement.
{"formula": "YNbRh2Bi2", "space_group": "Pmn2_1", "property": "electronic permittivity and Born charges", "method": {"name": "HSE06 perturbation theory, with the ions held, on the structure from r²SCAN", "program": "dft", "known_error": "In our tests of HSE06 on 19 crystals without moments, the electronic permittivity was typically 2% from the measured one, and at worst 35% too low."}, "notes": ["The indices and the reflectance, at normal incidence, hold well below the gap and above the vibrations, and the polarisability is by Clausius and Mossotti's relation. A single permittivity is a mean over directions, and the single index and the reflectance follow from the mean electronic permittivity. The principal indices are listed lowest first, and the birefringence is their spread.", "Tensors have x along a and y in the plane of a and b, and a Born tensor is that of the atom at its site's listed position, with a row for each direction of the field. An element's sites are numbered in the structure's order.", "The structure's stability wasn't tested in HSE06.", "The values leave out spin–orbit coupling."], "caution": "Some of these results are doubtful; see the notes after them.", "structure": {"cell": {"a": 4.57, "b": 9.1, "c": 6.447}, "sites": [["Y", "2a", 0, 0.1251, 0], ["Nb", "2a", 0, 0.6208, 0.0246], ["Rh", "2a", 0, 0.3917, 0.2824], ["Rh", "2a", 0, 0.8485, 0.237], ["Bi", "2a", 0, 0.1264, 0.4957], ["Bi", "2a", 0, 0.6258, 0.535]], "relaxed_in": "r²SCAN", "starting_structure": "a calculated one from the Open Quantum Materials Database"}, "values": {"electronic_permittivity": 17.8, "refractive_index": 4.21, "principal_refractive_indices": [4.201, 4.212, 4.227], "birefringence": 0.026, "reflectance_below_the_gap": 0.38, "electronic_polarisability_Å3_per_formula_unit": 27.1, "electronic_permittivity_tensor": [[17.7, 0, 0], [0, 17.6, 0], [0, 0, 17.9]], "born_charges_e": [{"site": "Y", "mean": 2.6, "tensor": [[2.38, 0, 0], [0, 2.98, -0.34], [0, 0.02, 2.43]]}, {"site": "Nb", "mean": 3.44, "tensor": [[3.75, 0, 0], [0, 3.03, 0.09], [0, -0.06, 3.53]]}, {"site": "Rh1", "mean": -4.9, "tensor": [[-4.93, 0, 0], [0, -4.63, 0.77], [0, 0.27, -5.15]]}, {"site": "Rh2", "mean": -3.93, "tensor": [[-3.93, 0, 0], [0, -4.11, -0.56], [0, -0.35, -3.74]]}, {"site": "Bi1", "mean": 1.06, "tensor": [[1.33, 0, 0], [0, 0.87, -0.16], [0, -0.33, 0.97]]}, {"site": "Bi2", "mean": 1.74, "tensor": [[1.41, 0, 0], [0, 1.85, -0.07], [0, 0.04, 1.95]]}]}, "ground_state": {"method": "r²SCAN", "program": "dft", "energy_above_hull_meV_per_atom": 0, "magnetic_order": "none"}, "notes_on_the_results": {"notes": ["Where the gap without exact exchange is narrow or closed, as it is here, HSE06's electronic permittivity can be far off. In our test on PbS, as HSE06 relaxed it, it was 24% too low.", "The remaining notes are on the crystal's structure and ground state.", "Spin–orbit coupling narrows the gap in r²SCAN little, if at all. In our tests on such compounds of Pb, Bi or Po, that gap was typically 20 to 30% narrower than HSE06's, which may itself be too wide."]}, "run_times": {"this_property": ["HSE06 single point (12 atoms, 36 k-points): 14 s on 16 vCPUs (AMD EPYC).", "HSE06 DFPT permittivity and Born charges with their ground state (12 atoms, 36 k-points, further k-points of its own for the field's response): 3.9 min on 32 vCPUs (Intel Xeon).", "Together these used 2.2 vCPU-hours."]}}